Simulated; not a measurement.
{"formula": "K2Na2Gd4Nb2O13", "space_group": "C2/c", "property": "Mössbauer parameters", "of": {"nucleus": "155Gd"}, "method": {"name": "r²SCAN", "program": "dft", "known_error": "In our tests its isomer shifts missed 17 measured ones by 0.02 mm/s on average, of a range of 0.7."}, "notes": ["The parameters are for atoms at rest. Velocities are for the γ ray of 86.5 keV. The coupling is eQVzz, for the ground level's tabulated quadrupole moment Q of +1270 mb (Stone, IAEA, INDC(NDS)-0833, 2021). A site's number counts its element's sites in the structure's order.", "The isomer shift is against a source in SmPd₃, from the density at the nucleus by a straight line that is fitted to the measured shifts of 17 sites. Thirteen of those sites are in closely related silicides, and none is in an oxide. In our tests on three metals, Vzz was 0.4 to 1.6 times the measured one.", "Spin–orbit coupling is left out, which can move the gradients at and beside Gd. In our tests it moved some heavy elements' by next to nothing, and Bi's in Bi₂Se₃ by over half.", "The gradients are those of the magnetic state, whose order, uneven filling of the orbitals or slight distortion can give a site a gradient or an asymmetry that the structure's symmetry forbids.", "Where the asymmetry is near 1, the signs and Vzz's axis say little.", "The remaining notes are on the crystal's structure and ground state.", "In a wide-gap oxide of Ti, V, Nb, Ta, Mo or W, the gap in r²SCAN is typically 0 to 15% below the measured edge of absorption, by our tests.", "r²SCAN can choose the wrong magnetic order, or give one to a crystal that really has none."], "caution": "The crystal's structure or ground state is in some doubt; see the notes after the results.", "structure": {"cell": {"a": 24.022, "b": 5.632, "c": 11.151, "beta": 116.38}, "sites": [["K", "8f", 0.2492, 0.0543, 0.1329], ["Na", "8f", 0.1587, 0.4612, 0.5225], ["Gd", "8f", 0.0623, 0.4632, 0.6717], ["Gd", "8f", 0.0626, 0.0463, 0.9496], ["Nb", "8f", 0.1506, 0.0348, 0.2824], ["O", "4e", 0, 0.7424, 0.25], ["O", "8f", 0.0009, 0.2513, 0.4764], ["O", "8f", 0.0999, 0.2311, 0.3396], ["O", "8f", 0.1298, 0.1905, 0.6373], ["O", "8f", 0.1314, 0.2754, 0.1395], ["O", "8f", 0.1345, 0.2265, 0.877], ["O", "8f", 0.2353, 0.0653, 0.376]], "relaxed_in": "r²SCAN", "starting_structure": "a measured one from the Crystallography Open Database"}, "values": {"sites": {"Gd1": {"isomer_shift_mm_per_s": 0.55, "quadrupole_coupling_mm_per_s": 4.24, "Vzz_1e21_V_per_m2": 9.62, "asymmetry": 0.96, "Vzz_axis": "at 59° to its shortest bond (to O)"}, "Gd2": {"isomer_shift_mm_per_s": 0.55, "quadrupole_coupling_mm_per_s": 4.89, "Vzz_1e21_V_per_m2": 11.1, "asymmetry": 0.58, "Vzz_axis": "towards a neighbouring O"}}, "mean_isomer_shift_mm_per_s": 0.55}, "ground_state": {"method": "r²SCAN", "program": "dft", "energy_above_hull_meV_per_atom": 0, "magnetic_order": "antiferromagnetic", "kind_of_order_is_decided_in_this_method": false}, "notes_on_the_results": {"notes": ["No hyperfine field is given, since in our tests at Eu and Gd its contact part was 3 to 8 times the whole measured field.", "The remaining notes are on the crystal's structure and ground state.", "The magnetic order is undecided, since the lowest states are too close to rank with confidence."]}, "run_times": {"this_property": ["r²SCAN single point with electric field gradients (46 atoms, 64 k-points, spin-polarised): 2.5 min on 16 vCPUs (AMD EPYC)."]}}